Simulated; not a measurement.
{"formula": "SrCa3Ag4", "space_group": "P4/mmm", "property": "relaxed structure and formation energy", "method": {"name": "r²SCAN", "program": "dft", "known_error": "On alloys and other crystals with few anions or none in our tests, it missed measured formation enthalpies by 0.05 eV per atom and volumes by 1.5% on average. Its competing phases and elements may have used any of our builds. Put on one zero, their energies agreed within 0.13 meV per atom in nine of ten, but about one magnetic run in fifty ended in another state."}, "notes": ["A learned potential took the relaxation's first steps, and DFT finished it. No distortion of lower symmetry was looked for, except any that an order of spins or orbitals brings, so the crystal may be unstable against one.", "The hull is built from a list of measured and predicted phases of these elements, in the same method. Most of those were relaxed by a learned potential and then loosely by DFT, which in a few left the potential's cell as it was.", "In our tests the cohesive energies of 22 transition metals missed by 0.4 eV per atom on average, and a compound carries its elements' errors in proportion.", "The states at the Fermi level are averaged over about 0.1 eV.", "A label such as Ca1 counts that element's sites, in the structure's order.", "The formation energy is relative to fcc Sr (ferromagnetic in r²SCAN, unlike the real metal; the moments lower that metal by about 8 meV per Sr atom), fcc Ca and fcc Ag."], "values": {"formation_energy_eV_per_atom": -0.258, "energy_above_hull_meV_per_atom": 45, "cohesive_energy_eV_per_atom": 2.7, "band_gap_eV": 0.0, "states_at_fermi_level_per_eV_per_atom": 0.78, "unenhanced_sommerfeld_coefficient_mJ_per_K2_per_mol_of_atoms": 1.84, "density_g_per_cm3": 5.07, "volume_Å3_per_atom": 26.19, "magnetic_order": "none", "dimensions_of_bonding": 3, "is_polar": false, "nearest_neighbours_Å": {"Ca–Ag": 3.17, "Sr–Ag": 3.31}, "neighbours": {"Sr": "8 Ag at 3.31 Å and 6 Ca (2 at 3.71 and 4 at 3.76 Å)", "Ca1": "8 Ag at 3.17 Å and 2 Sr at 3.71 Å", "Ca2": "8 Ag at 3.31 Å, 2 Ca at 3.71 Å and 4 Sr at 3.76 Å", "Ca3": "8 Ag at 3.17 Å and 6 Ca (2 at 3.71 and 4 at 3.76 Å)", "Ag": "6 Ca (4 at 3.17 and 2 at 3.31 Å), 2 Sr at 3.31 Å and 5 Ag (1 at 3.47 and 4 at 3.76 Å)"}, "lowest_mixture_of_other_formulas": [{"formula": "CaAg", "space_group": "Pnma", "share_of_atoms": 0.75, "formation_energy_eV_per_atom": -0.308, "structure_is_by_analogy": true}, {"formula": "SrAg", "space_group": "Pnma", "share_of_atoms": 0.25, "formation_energy_eV_per_atom": -0.29, "structure_is_from": "the Materials Project"}], "energy_above_that_mixture_meV_per_atom": 45}, "structure": {"cell": {"a": 5.314, "c": 7.417}, "sites": [["Sr", "1a", 0, 0, 0], ["Ca", "1b", 0, 0, 0.5], ["Ca", "1c", 0.5, 0.5, 0], ["Ca", "1d", 0.5, 0.5, 0.5], ["Ag", "4i", 0, 0.5, 0.2663]], "relaxed_in": "r²SCAN", "before_relaxation": {"source": "a calculated one from the Alexandria database", "space_group": "P4/mmm", "cell": {"a": 5.319, "c": 7.576}, "sites": [["Sr", "1a", 0, 0, 0], ["Ca", "1b", 0, 0, 0.5], ["Ca", "1c", 0.5, 0.5, 0], ["Ca", "1d", 0.5, 0.5, 0.5], ["Ag", "4i", 0, 0.5, 0.2637]]}}, "notes_on_the_results": {"notes": ["Another structure of this formula, one from the Materials Project in space group Pmm2, lies 34 meV per atom below the crystal. That structure has a formation energy of −0.292 eV per atom and 28.1 Å³ per atom, and is listed with 8 atoms in its primitive cell. On its own mesh of k-points, that structure's gap is zero in r²SCAN.", "The CaAg in the mixture lies 2 meV per atom below a measured form, which is in space group Cmcm (COD 1509163).", "No lower state came from starting with parallel or opposed spins."]}, "run_times": {"relaxation_and_ground_state": ["The learned potential PET-MAD, first guess at the structure, which DFT may not use (8 atoms): 10 s on 4 vCPUs (Intel Xeon).", "r²SCAN single point, 10 runs (8 atoms): from 6 s (192 k-points, light settings) to 21 s (150 k-points, spin-polarised, light settings) on 4 vCPUs, summing to 2.2 min.", "r²SCAN single point, 2 runs (16 atoms, 96 k-points, spin-polarised, light settings): 10 to 13 s each on 16 vCPUs (AMD EPYC).", "r²SCAN relaxation (8 atoms, 245 k-points, 5 steps): 6 s on 16 vCPUs (AMD EPYC).", "r²SCAN single point with band energies (8 atoms, 216 k-points, bands at 123 k-points): 10 s on 16 vCPUs (AMD EPYC).", "Together these used 20 vCPU-minutes."]}}